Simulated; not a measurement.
{"formula": "Mn2Co2IrPtGa2", "space_group": "P-4m2", "property": "plasma frequency and Fermi velocity", "method": {"name": "r²SCAN", "program": "The DFT code and BoltzTraP2 26.3.1", "known_error": "In our tests on 28 metals, its plasma frequencies missed the measured ones by 13% in the median and were mostly too high, most of all in the magnets Fe and FeSn, at 1.7 and 2.6 times the measured."}, "notes": ["BoltzTraP2 interpolated the bands from 189 irreducible k-points. The sums over the Fermi surface are at 300 K, without spin–orbit coupling. The plasma frequency is Drude's, unscreened. All electrons are taken to have one mean free path λ, which isn't calculated. Correlations that make electrons heavier are left out.", "These are the figures of the magnetic order that is given, and can change much with that order.", "The remaining notes are on the crystal's structure and ground state.", "r²SCAN can give a metal moments that are too large, or that the real one lacks, and can choose the wrong order."], "structure": {"cell": {"a": 4.207, "c": 5.925}, "sites": [["Mn", "2g", 0, 0.5, 0.2464], ["Co", "1a", 0, 0, 0], ["Co", "1c", 0.5, 0.5, 0.5], ["Ir", "1b", 0.5, 0.5, 0], ["Pt", "1d", 0, 0, 0.5], ["Ga", "2g", 0, 0.5, 0.7534]], "relaxed_in": "r²SCAN", "starting_structure": "a calculated one from the Open Quantum Materials Database"}, "values": {"plasma_frequency_eV": 4.31, "rms_fermi_velocity_1e5_m_per_s": 5.38, "resistivity_times_mean_free_path_1e-16_ohm_m2": 15.2, "lowest_plasma_frequency_eV": 4.18, "highest_plasma_frequency_eV": 4.38, "resistivity_times_mean_free_path_along_best_axis_1e-16_ohm_m2": 14.6, "resistivity_times_mean_free_path_along_worst_axis_1e-16_ohm_m2": 16.6, "spin_polarisation_of_current_percent": 68}, "ground_state": {"method": "r²SCAN", "program": "dft", "energy_above_hull_meV_per_atom": 0, "magnetic_order": "ferromagnetic"}, "notes_on_the_results": {"notes": ["The plasma frequency is 4.38 eV in the ab plane and 4.18 along c, with a root mean square of 4.31.", "The resistivity times λ is 14.6 × 10⁻¹⁶ Ω m² in the ab plane and 16.6 along c, with a harmonic mean of 15.2.", "The mean plasma frequency is 3.95 eV for the majority spin and 1.72 eV for the minority spin, which add in squares. In these sums the two spins have 0.21 and 0.12 states per eV and atom, with root-mean-square velocities of 6.17 and 3.57 × 10⁵ m/s. With one relaxation time, the current's spin polarisation is 68%, in favour of the majority spin."]}, "run_times": {"this_property": ["r²SCAN single point with band energies, 3 runs (8 atoms, 810 k-points, spin-polarised): from 20 s (bands at 84 k-points) to 36 s (bands at 320 k-points) on 16 vCPUs (AMD EPYC), summing to 80 s.", "BoltzTraP2, band interpolation and Boltzmann transport, 2 runs (8 atoms): 15 s (12 bands, 189 irreducible k-points) and 22 s (11 bands, 84 irreducible k-points) on 4 vCPUs (AMD EPYC).", "Together these used 24 vCPU-minutes."]}}